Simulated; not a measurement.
{"formula": "Mg4ZrN4", "space_group": "P-1", "property": "point defect", "of": {"defect": "Ce on Zr's site"}, "method": {"name": "r²SCAN supercell at one k-point, searched from several starting structures in PBEsol, relaxed in VASP, given its energies by single points in our DFT code, corrected for its size, and set against HSE06's band edges", "program": "VASP 6.6.1 for the supercells' structures, with our DFT code for their energies, our DFT code for the band edges and the permittivity, and pydefect 0.10.1 for the correction", "known_error": "Levels of a 4f shell weren't checked against measurement, but in r²SCAN Eu's lay 1.1 and 2.9 eV nearer the valence band, in two crystals, than an empirical model of spectra puts them; formation energies were 0.5 eV off for Schottky and Frenkel pairs, nearly all in halides, and a like calculation of neutral oxygen vacancies was 0.8 eV off. All those tests but the oxygen vacancies' had VASP's energies for the supercells, and not our DFT code's. The cells weren't relaxed again in our DFT code, which would usually change the energies only slightly. A capture's relaxation and emission peak are more sensitive to that."}, "notes": ["Those differ slightly, which adds to the error of any difference between the runs, and can by itself fail a check.", "Charges from +4 to −2 were calculated, in a supercell of 72 atoms whose images lie 10.4 Å apart. There, at one mean-value k-point, away from Γ, VASP relaxed 25 defect structures with PBEsol, and then, with r²SCAN, the best at each charge that the defect held. A relaxation stops, often at its first step in the second functional, once it is predicted to gain under 4 meV more in the first or 8 meV in the second, and that gain is counted. One that runs out of steps may have up to 50 meV left. The size correction (after Kumagai and Oba) uses a static permittivity of 12.3 to 16.7 by axis.", "Aligned by the mean electrostatic potential, HSE06's valence-band top lies 0.59 eV below r²SCAN's, and its conduction-band bottom 0.04 eV below r²SCAN's, whose gap is 1.85 eV with the supercell's settings. Unless it is said below, a deep level stays put while those edges move, so its depth changes by that edge's shift.", "Where Ce has a partly filled d or f shell, its levels are less sure, since r²SCAN misplaces such a shell. Spin–orbit coupling is left out, though it is strong in the f shell of Ce.", "The remaining notes are on the crystal's structure and ground state.", "The gap in r²SCAN is typically 20 to 30% too narrow, by our tests."], "caution": "Some of these results are doubtful; see the notes after them.", "structure": {"cell": {"a": 5.596, "b": 5.639, "c": 8.385, "alpha": 70.53, "beta": 81.18, "gamma": 67.37}, "sites": [["Mg", "2i", 0.2175, 0.3341, 0.2824], ["Mg", "2i", 0.2402, 0.5535, 0.9287], ["Mg", "2i", 0.2445, 0.9963, 0.0808], ["Mg", "2i", 0.2572, 0.7359, 0.5003], ["Zr", "2i", 0.2306, 0.1092, 0.7172], ["N", "2i", 0.0056, 0.0846, 0.3043], ["N", "2i", 0.0219, 0.3168, 0.8826], ["N", "2i", 0.3465, 0.3388, 0.4947], ["N", "2i", 0.4952, 0.8009, 0.8993]], "relaxed_in": "r²SCAN", "starting_structure": "a calculated one from the Materials Project"}, "values": {"host_band_gap_eV": 2.41, "stable_charges": null, "transition_levels": [{"charges": "+3/+2", "above_valence_band_eV": null, "below_conduction_band_eV": null}, {"charges": "+2/+1", "above_valence_band_eV": null, "below_conduction_band_eV": null}, {"charges": "+1/0", "above_valence_band_eV": null, "below_conduction_band_eV": null}], "formation_energy_with_fermi_level_at_valence_band_top_eV": {"+3": null, "+2": null, "+1": -0.47, "0": 0.29, "-1": 3.01}, "formation_energy_with_fermi_level_in_mid_gap_eV": 0.29, "growth_for_these_energies": {"favours_the_defect": "most", "chemical_potentials_from_elements_at_0_K_eV": {"Ce": -2.36, "Zr": -3.51}, "in_equilibrium_with": ["the phases into which the crystal would decompose, in its place", "solid MgZrN₂ from the Materials Project", "solid CeMgN₂ (structure by analogy)"]}, "unpaired_electrons": {"+3": null, "+2": 0, "+1": 1, "0": 0}, "capture_of_a_carrier": {"charge_before": 1, "captures": "electron", "zero_phonon_line_eV": 1.64, "relaxation_energy_eV": 0.44, "mean_phonon_energy_meV": 67, "huang_rhys_factor": null, "classical_barrier_to_nonradiative_capture_eV": null, "emission_peak_if_radiative_eV": 1.2, "emission_width_at_300_K_eV": 0.44}}, "ground_state": {"method": "r²SCAN", "program": "our DFT code", "energy_above_hull_meV_per_atom": 115, "magnetic_order": "none"}, "notes_on_the_results": {"notes": ["The formation energies and levels are from single points in our DFT code with r²SCAN, at the same k-point, on the structures that VASP relaxed: the perfect cell's and the defect's at charges of +4, +3, +2, +1, 0, −1 and −2, and also as the trapped hole distorts it. The elements' energies are our DFT code's too, as the chemical potentials are. The structures, the spins, the orbitals that decide which states count and the relaxation that follows a capture are VASP's. So are r²SCAN's own gap and band edges above, and the energy by which the perfect crystal traps a carrier, which therefore compares only roughly with the energies here.", "No negative state was found to be stable in the gap (though the crossing (0/−1) lies only 0.31 eV inside the conduction band).", "At a charge of 0, it has 4 N at 2.14 to 2.31 Å, where Zr had 4 N at 2.05 to 2.12 Å. At a charge of +1, with one unpaired electron and 43% of the atoms' spin on one N, it has 4 N at 2.17 to 2.24 Å, where Zr had 4 N at 2.05 to 2.12 Å. At a charge of +3, with one unpaired electron and 77% of the atoms' spin on two N, it has 4 N at 2.03 to 2.46 Å, where Zr had 4 N at 2.05 to 2.12 Å, and lies 0.6 Å off the site, and one N atom has moved 1.8 Å off its site, and two N have formed a bond of 1.41 Å. At a charge of +4, with two unpaired electrons and 75% of the atoms' spin on two N, it has 2 N at 2.00 to 2.26 Å, where Zr had 4 N at 2.05 to 2.12 Å (of which 2 N are now 2.44 to 2.69 Å away), and lies 0.8 Å off the site, and one N atom has moved 1.9 Å off its site, and two N have formed a bond of 1.29 Å.", "These energies put the crystal 115 meV per atom above its competing phases of other formulas, so it is taken as level with them, which narrows the chemical potentials' range or fixes them.", "At a charge of +1 the defect can capture an electron from the conduction-band bottom, which frees 1.64 eV. The atoms then move, by 1.0 amu^½ Å in mass-weighted distance, and give 0.44 eV to phonons, so the emission peaks at 1.20 eV. Of that relaxation, 0.22 eV is the correction for the cell's size, mostly for the ions' polarisation beyond it. The motion and its forces are only those within the cell. By the forces that set off that motion, the phonons' mean energy is 67 meV. That makes the band 0.40 eV wide at half its height in the cold, and 0.44 eV at 300 K. The classical barrier to capture and the Huang–Rhys factor are too sensitive to the small forces that were left on the initial structure to be given. Any error in HSE06's gap passes into these energies. Stiff modes rule the phonons' mean energy, so a Huang–Rhys factor made from it would be a lower bound. This isn't the light of a transition within Ce's own d or f shells, which wasn't calculated. In our tests in GaN, this method's emission peaks were 0.15 to 0.9 eV too low.", "At a charge of +4 the last hole lies on the host, is repelled by the defect, and is bound by less than the valence-band top moves from r²SCAN to HSE06, so that charge isn't counted. The closed shell at a charge of +2 came out unstable beside a stable open one, from whose structure it wasn't started. So a lower form or spin of it may have been missed, and its energy and levels aren't settled. Whether a charge more positive than +3 is stable isn't known, since that turns on an energy that this method can't give.", "With the Fermi level at the valence-band top, the formation energy is 6.34 eV at a charge of −2. By these runs that charge is never stable, and in a larger cell the defect may not keep it.", "N₂ is taken as no richer than at 1000 K and 1 bar, and all else is at 0 K. With the Fermi level near enough to the valence-band top its energy is below zero, so it would form until it had pushed the Fermi level back. No growth is in equilibrium with so unstable a crystal. Its own atoms' chemical potentials are on average 0.12 eV higher than those that are used, and one element's may be many times that, which would shift the formation energies, but not the levels.", "By this method, but for the move of the valence-band top to HSE06's, the last hole at a charge of +1 is bound hardly more deeply, if at all, than one that traps itself in the perfect crystal, which gains 0.36 eV with its self-interaction avoided. So it may belong or pass to the host, and that charge may not be stable. Its structure at a charge of +2 isn't described here, and may differ by bonds that are broken or made. Each charge's spin was chosen at a k-point that splits degenerate levels, and in PBEsol unless another came close there, so a higher one may be the true one. An electron that might trap itself beside it wasn't sought. Only the nearest neighbours are listed, so longer bonds may be left out. HSE06 often makes so wide a gap too narrow, by a few tenths of an eV or, in the widest, by over 2 eV, so levels may lie further from one edge or both than is given, and one just inside the true gap may be missed. The edges' error also passes into the formation energies of charged states, and of those with a shallow or localised carrier.", "With two or more holes, this defect may have a lower structure than the search found, since the atoms around it can then bond or move in more ways than were tried. So the values that this is likeliest to change aren't given, and the others are for the structures that were found."]}, "run_times": {"this_property": ["Our DFT code, r²SCAN single point (18 atoms, 48 k-points): 8 s on 4 vCPUs (AMD EPYC 9R45).", "Our DFT code, HSE06 single point with band energies (18 atoms, 48 k-points, bands at 2 k-points): 1.9 min on 16 vCPUs (AMD EPYC).", "Our DFT code, r²SCAN single point with band energies (18 atoms, 90 k-points, bands at 4 k-points): 8 s on 16 vCPUs (AMD EPYC).", "Our DFT code, r²SCAN DFPT Γ-point phonons, permittivity and Born charges with their ground state (18 atoms, 75 k-points, further k-points of its own for the field's response): 71 s on 16 vCPUs (AMD EPYC).", "pydefect, finite-size charge corrections, 36 runs: 2 to 4 s each on 4 vCPUs, summing to 80 s.", "Our DFT code, r²SCAN single point, 9 runs (72 atoms, 1 k-point): from 34 s to 2.1 min (spin-polarised, charged cell) on 4 vCPUs (Intel Xeon), summing to 11 min.", "Our DFT code, r²SCAN single point with band energies (18 atoms, 90 k-points, bands at 14 k-points): 22 s on 4 vCPUs (Intel Xeon).", "Its runs, timed or not, include those on the perfect crystal, and any on an element, but not those behind its hull of competing phases."]}}